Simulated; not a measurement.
{"formula": "CaYNi", "space_group": "C2/m", "property": "Bader charges", "method": {"name": "r²SCAN, with Bader's analysis of the density", "program": "our DFT code", "known_error": "In our tests on over 100 crystals, our DFT code's and VASP's mean charges of an element differed by 0.01 e in the median, and by about 0.3 e at most, in perchlorates, where our DFT code's match a calculation with all the electrons."}, "notes": ["A Bader charge is not an oxidation state: in a salt it's usually smaller, and in an alloy it also counts how the atoms share the space.", "Our own script averages the atoms' charges, and gives any maximum of the density on a bond between two like atoms of a non-metal or metalloid to those atoms."], "caution": "Some of these results are doubtful; see the notes after them.", "values": {"mean_charges_e": null}, "structure": {"cell": {"a": 14.831, "b": 3.968, "c": 5.591, "beta": 99.61}, "sites": [["Ca", "4i", 0.0853, 0, 0.2919], ["Y", "4i", 0.3312, 0, 0.1739], ["Ni", "4i", 0.264, 0, 0.6334]], "relaxed_in": "r²SCAN", "starting_structure": "a calculated one from the Alexandria database"}, "ground_state": {"method": "r²SCAN", "program": "our DFT code", "energy_above_hull_meV_per_atom": 87, "magnetic_order": "ferromagnetic", "kind_of_order_is_decided_in_this_method": false}, "notes_on_the_results": {"notes": ["A run for this analysis departs from the ground state's: a moment differs by 0.25 μB. So one of the two isn't converged, or they are in different states. For that reason its figures, which follow, don't count as the crystal's values.", "Bader charges, in e, as each element's mean: Ca +1.14, Y +0.69 and Ni −1.82.", "The atoms' regions have mean volumes, in Å³, of: Ca 19.4, Y 32.4 and Ni 29.3.", "The remaining notes are on the crystal's structure and ground state.", "Another structure of this formula, one from Alexandria in space group Cmcm, lies 61 meV per atom below the crystal.", "The magnetic order is undecided, since the lowest states are too close to rank with confidence. DFT often gives a metal weak moments that the real one lacks, so this one's may not be real."]}, "run_times": {"this_property": ["Our DFT code, r²SCAN single point with Bader charges (6 atoms, 648 k-points, spin-polarised): 56 s on 16 vCPUs (AMD EPYC)."]}}